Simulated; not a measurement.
{"formula": "CsAc3F10", "space_group": "Fm-3m", "property": "lattice thermal conductivity", "of": {"temperature_K": 300}, "method": {"name": "the phonons' Boltzmann equation with three-phonon, four-phonon and isotope scattering, and wave-like tunnelling between branches, on forces from r²SCAN", "program": "The DFT code, phono3py 4.13 and FourPhonon 1.3, with our own scripts for the force constants", "known_error": "In our test of r²SCAN near 300 K on 7 crystals with such strongly damped phonons, it was typically a factor of 1.4 from the measured value, and mostly too low."}, "notes": ["The crystal is taken as perfectly ordered, and any mixing of its elements on one kind of site, as in a solid solution, would usually lower the conductivity, and greatly if their masses differ widely.", "The conductivity is a mean over directions, for the perfect lattice as it is at 0 K, whether or not that survives to this temperature.", "The force constants were fitted to the forces in 28 randomly displaced supercells, with Born charges found by perturbation theory with r²SCAN.", "The strongest bonds set the cubic forces' share, which says little of a loosely held atom.", "The carriers' medians are weighted by the heat that each mode carries, and that of the free path needn't be the product of the other two. These medians follow whichever modes still carry the heat, so more scattering can raise them.", "Branches are counted from the lowest at each wavevector.", "The phonons' mesh has 125 wavevectors, and a listed mode's share of the heat is that of all its equivalent wavevectors together. The modes nearest Γ also stand for the longer waves that the mesh misses, so their shares, and those of the lowest frequencies, depend on the mesh. The four-phonon rates are sampled at random, so the lifetime and share of a mode that is scattered mostly that way can be far off.", "Tunnelling between branches is in the conductivity, and is left out of the shares of the heat and of the medians.", "An element's sites are numbered in the order in which the structure lists them.", "Ac is taken as one isotope, and the defects that radioactive decay leaves in a real crystal, which lower its conductivity, are left out.", "Wavevectors q are in the reciprocal axes of the conventional cell.", "The vibrations are calculated without spin–orbit coupling, which can shift them with such heavy atoms.", "The remaining notes are on the crystal's structure and ground state.", "The gap of a halide in r²SCAN is typically 25 to 35% too narrow, by our tests.", "With spin–orbit coupling a gap in r²SCAN is usually too narrow, so it needn't be nearer the real one than the gap without."], "caution": "Some of these results are doubtful; see the notes after them.", "values": {"conductivity_W_per_m_K": 1.1, "isotopically_pure_conductivity_W_per_m_K": 1.1, "conductivity_in_100_nm_grains_W_per_m_K": 0.94, "frequency_below_which_heat_is_carried_in_100_nm_grains_cm-1": {"50%": 34, "90%": 146}, "percent_of_heat_by_the_lowest_three_branches_in_100_nm_grains": 54, "lattice_thermal_diffusivity_mm2_per_s": 0.56, "isochoric_heat_capacity_MJ_per_m3_K": 2.02, "heat_carriers": {"median_free_path_nm": 32, "median_speed_km_per_s": 1.8, "median_lifetime_ps": 9.9, "percent_of_heat_capacity_that_carries_half_the_heat": 0.48}, "frequency_below_which_heat_is_carried_cm-1": {"50%": 31, "90%": 105}, "percent_of_heat_by_frequency_cm-1": {"0 to 20": 28, "20 to 40": 48, "40 to 60": 5, "60 to 80": 7, "80 to 100": 2, "100 to 120": 1, "120 to 140": 1, "140 to 160": 2, "160 to 180": 1, "over 180": 5}, "percent_of_heat_by_branch": {"1": 32, "2": 28, "3": 3, "4": 9, "5": 1, "6": 5, "7 to 84": 22}, "modes_that_carry_the_most_heat": [{"branch": 2, "at": "q = (1/5, 1/5, 1/5)", "equivalent_wavevectors": 8, "frequency_cm-1": 18, "speed_km_per_s": 1.8, "lifetime_ps": 39, "percent_of_heat": 14.0}, {"branch": 1, "at": "q = (1/5, 1/5, 1/5)", "equivalent_wavevectors": 8, "frequency_cm-1": 18, "speed_km_per_s": 1.8, "lifetime_ps": 39, "percent_of_heat": 14.0}, {"branch": 4, "at": "q = (2/5, 0, 0)", "equivalent_wavevectors": 6, "frequency_cm-1": 38, "speed_km_per_s": 3.2, "lifetime_ps": 10, "percent_of_heat": 8.7}, {"branch": 1, "at": "q = (2/5, 2/5, 0)", "equivalent_wavevectors": 12, "frequency_cm-1": 26, "speed_km_per_s": 1.5, "lifetime_ps": 22, "percent_of_heat": 6.5}, {"branch": 1, "at": "q = (2/5, 0, 0)", "equivalent_wavevectors": 6, "frequency_cm-1": 23, "speed_km_per_s": 2.0, "lifetime_ps": 21, "percent_of_heat": 6.4}, {"branch": 2, "at": "q = (2/5, 0, 0)", "equivalent_wavevectors": 6, "frequency_cm-1": 23, "speed_km_per_s": 2.0, "lifetime_ps": 21, "percent_of_heat": 6.4}, {"branch": 6, "at": "q = (1/5, 1/5, 1/5)", "equivalent_wavevectors": 8, "frequency_cm-1": 35, "speed_km_per_s": 3.4, "lifetime_ps": 3.5, "percent_of_heat": 4.5}, {"branch": 2, "at": "q = (2/5, 2/5, 0)", "equivalent_wavevectors": 12, "frequency_cm-1": 31, "speed_km_per_s": 1.8, "lifetime_ps": 6.7, "percent_of_heat": 2.8}], "heat_capacity_weighted_anharmonic_linewidth_percent_of_frequency": 7.1, "cubic_forces_at_classical_thermal_displacements_percent_of_harmonic": 21, "four_phonon_percent_of_heat_carrying_phonons_scattering": 22, "tunnelling_percent_of_conductivity": 30}, "structure": {"cell": {"a": 12.818}, "sites": [["Cs", "8c", 0.25, 0.25, 0.25], ["Ac", "24e", 0.2603, 0, 0], ["F", "32f", 0.3902, 0.3902, 0.3902], ["F", "48h", 0, 0.1654, 0.1654]], "relaxed_in": "r²SCAN", "starting_structure": "a calculated one from the Alexandria database"}, "ground_state": {"method": "r²SCAN", "program": "dft", "energy_above_hull_meV_per_atom": 43, "magnetic_order": "none"}, "notes_on_the_results": {"notes": ["The conductivity would be 30% higher without four-phonon scattering, and unchanged in the relaxation-time approximation.", "Our own correction for the longest sound waves, which phono3py's mesh samples poorly, gives 16% of the conductivity.", "The grains' walls are taken to scatter every phonon. The conductivity in grains includes 0.34 W/(m K) of tunnelling, which was calculated again with the walls' scattering added to the modes' widths.", "Tunnelling isn't calculated again for the mean values without four-phonon scattering and with one isotope of each element, but is held at 0.34 W/(m K).", "By the fitted force constants, the lowest optical mode at Γ is 28 cm⁻¹, with 72% of its kinetic energy on Ac and 28% on F (25% on F2); and the lowest mode of the waves that double the cell, at X, is 24 cm⁻¹, moving the atoms mostly across the wavevector, with 73% of its kinetic energy on Ac and 27% on F (23% on F2). Under 40 cm⁻¹ the fit can be off by tens of cm⁻¹, and can hide a weak instability. A mode can be low because its atoms are heavy, so these shares needn't show which atom is held most loosely.", "At 300 K its phonons are strongly damped. Heat then also shifts their frequencies, which is left out, and can change the value by a third or more.", "A separate calculation of its harmonic spectrum, by frozen waves, found no imaginary mode at its own wavevectors.", "The remaining notes are on the crystal's structure and ground state.", "The ground state's band edges weren't searched for again with spin–orbit coupling, so its gap with that may be too wide."]}, "run_times": {"this_property": ["Drawing of randomly displaced supercells: 2 s on 4 vCPUs (Intel Xeon).", "r²SCAN single point, 32 runs: from 27 s (84 atoms, 2 k-points) to 8.1 min (112 atoms, 4 k-points) on 16 vCPUs, summing to 66 min.", "r²SCAN DFPT permittivity and Born charges with their ground state (28 atoms, 16 k-points): 72 s on 16 vCPUs (Intel Xeon).", "phono3py and FourPhonon, phonon Boltzmann transport with three-phonon scattering and randomly sampled four-phonon processes, after a fit of force constants to given forces (28 atoms, 125 three-phonon q-points): 91 s on 16 vCPUs (AMD EPYC).", "Together these used 18 vCPU-hours."]}}